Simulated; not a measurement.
{"formula": "Pd7InBi2As2", "space_group": "C2/m", "property": "optical response and colour of a metal", "method": {"name": "r²SCAN", "program": "dft", "known_error": "In our tests on 21 metals, its reflectance near 633 nm missed the measured one by 4 percentage points in the median, but by 19 to 28 in copper, TiN and AuAl₂, and in an earlier test by 38 in VN."}, "notes": ["The spectrum is that of independent particles, without local fields or spin–orbit coupling. The free electrons' damping isn't calculated, but taken as 0.1 eV. The transitions between bands are smeared by 0.1 eV, and their lifetimes, which would smooth peaks and dips, are left out.", "A reflectance is a flat surface's at normal incidence, and the colour is that of its mirror reflection in daylight. They and ε are means over polarisations. The film is free-standing and has that mean ε, and the sunlight is AM1.5G. The sphere is far smaller than the wavelength, and a value for a range is a mean over photon energy.", "The lowest plasmon is taken as the first energy at which ε₁ rises through zero with an ε₂ under 2, or under 5 if that zero is sharp. The strongest peak of energy loss can lie far higher. Over 8 eV ε₁ often grazes zero, so the plasmon can be many eV wide, and another zero could have counted. Its energy hasn't been tested against measurement."], "structure": {"cell": {"a": 5.683, "b": 5.687, "c": 14.396, "beta": 96.59}, "sites": [["Pd", "2a", 0, 0, 0], ["Pd", "4i", 0.1284, 0, 0.4136], ["Pd", "8j", 0.2085, 0.25, 0.8584], ["In", "2b", 0, 0.5, 0], ["Bi", "4i", 0.3713, 0, 0.5964], ["As", "4i", 0.0706, 0, 0.2409]], "relaxed_in": "r²SCAN", "starting_structure": "a calculated one from the Alexandria database"}, "values": {"unscreened_plasma_energy_of_free_electrons_eV": 4.15, "least_unscreened_plasma_energy_over_polarisations_eV": 2.43, "polarisation_of_plasmon_and_onset": "in the direction in which the crystal conducts best", "lowest_plasmon_eV": 13.72, "interband_onset_eV": null, "reflectance_percent": {"450 nm": 62, "550 nm": 67, "633 nm": 69, "650 nm": 70}, "permittivity_at_633_nm": {"ε1": -14, "ε2": 22}, "interband_ε2": {"0.5 eV": 62, "0.75 eV": 51, "1 eV": 53, "1.25 eV": 55, "1.5 eV": 38, "2 eV": 21, "3 eV": 11, "5 eV": 4.9}, "plasmonic_quality_−ε1/ε2_at_633_nm": 0.62, "colour_CIELAB": {"L*": 85, "a*": 0, "b*": 4, "C*": 4}, "sunlight_absorbed_by_an_opaque_piece_percent": 32, "daylight_through_a_10_nm_film_percent": 22, "width_of_hyperbolic_range_eV": 0.0, "absorption_of_a_small_sphere_in_water_um2_per_um3": {"400 to 700 nm": 16, "700 to 1350 nm": 3.2}, "mean_interband_ε2_from_800_to_2500_nm": 51}, "ground_state": {"method": "r²SCAN", "program": "dft", "energy_above_hull_meV_per_atom": 76, "magnetic_order": "none"}, "notes_on_the_results": {"notes": ["The free electrons' plasma energy is 4.15 eV (4.8 along b, 4.7 at 4° from a and 2.4 nearly perpendicular to the ab plane). The plasmon is given for light polarised in the direction in which the crystal conducts best. That polarisation's ε₁ first rises through zero at 0.95 eV, but with an ε₂ of 52 that is too damped to count as a plasmon. The lowest zero that is sharp, or has little loss, is the plasmon at 13.72 eV.", "For light polarised in the direction in which the crystal conducts best, the ε₂ of the transitions between bands is already over 1 at 0.3 eV, the lowest energy that is looked at, so no onset is given. A clear window, in which it stays under 1 just above the plasmon, is looked for only where the plasmon lies under 5 eV.", "At 633 nm, by axis, ε is −21 + 20i along b, −16 + 21i nearly perpendicular to the bc plane and −4.6 + 25i at 4° from c. Depending on the polarisation, the reflectance runs from 61 to 76%, a contrast of 16 points by the unrounded values.", "The absorption of a small sphere of it in water has no strong, clear peak between 0.5 and 5 eV, but rises to 98 μm² per μm³ by 5 eV. The sphere's plasmon needs ε₁ near −3.5 and a small ε₂.", "From 7.12 eV to 8 eV, the highest that is looked at, ε₁ is negative for one polarisation and positive for another, and that is the widest of several such stretches. But to count as hyperbolic it has to be larger in size than ε₂ in both, and no such range is 0.05 eV wide. Within that stretch it comes nearest at 7.99 eV, where ε is −0.97 + 2.7i at 18° from c and 0.44 + 2.7i along b."]}, "run_times": {"this_property": ["r²SCAN single point with independent-particle optics (12 atoms, 288 k-points, 205 bands, k·p interpolation between the k-points): 73 s on 16 vCPUs (AMD EPYC)."]}}